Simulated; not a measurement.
{"formula": "InGa2AlS6", "space_group": "C2/c", "property": "Seebeck coefficient against doping and temperature", "of": {"carriers": "holes"}, "method": {"name": "Boltzmann equation at a constant relaxation time, on HSE06's bands with spin–orbit coupling, as our own script fitted them to its levels and r²SCAN's", "program": "The DFT code and BoltzTraP2 26.3.1", "known_error": "In our only tests with gaps over 1 eV in r²SCAN, on three oxides and TiCoSb, whose gaps reach 2.2 eV, it fell short of all 14 measured coefficients, typically by a third."}, "notes": ["BoltzTraP2 interpolated the bands from 373 k-points that symmetry leaves distinct, and misses further points near the edges by about 2 meV.", "Each mass is that of one parabolic band with as many holes and the same conductivity or Seebeck coefficient.", "The values without an axis are for grains of all orientations side by side. In so low a symmetry the axes are the conductivity's principal ones, which are found anew at each doping and temperature.", "While one sign of carrier conducts, the coefficient depends on how the relaxation time changes with energy, and not on its length. The second set of values has scattering in proportion to the density of states, which in doped crystals missed measurements by more, nearly always falling short, and sometimes had the wrong sign.", "The highest power factor is sought among the dopings of 10¹⁷ to 10²¹ per cm³ that give the coefficient the carriers' own sign, and leave the Fermi level within 0.5 eV of the gap.", "Doping only moves the Fermi level in the static crystal's bands, which is crude at 10²¹ per cm³. Phonon drag and polarons are left out, and whether the crystal can be so doped or so heated isn't calculated.", "The remaining notes are on the crystal's structure and ground state.", "The gap in r²SCAN is typically 20 to 30% too narrow, by our tests."], "values": {"net_doping_per_cm3": [1e+18, 1e+19, 1e+20, 1e+21], "seebeck_coefficient_microvolt_per_K": {"300 K": [657, 460, 266, 90], "600 K": [723, 524, 326, 129], "900 K": [752, 554, 356, 156]}, "seebeck_coefficient_with_scattering_by_density_of_states_microvolt_per_K": {"300 K": [579, 382, 198, 70], "600 K": [686, 488, 292, 113], "900 K": [732, 534, 336, 145]}, "seebeck_coefficient_by_axis_microvolt_per_K": {"best conducting": {"300 K": [654, 456, 264, 90], "600 K": [721, 522, 324, 126], "900 K": [749, 551, 352, 152]}, "second": {"300 K": [658, 459, 262, 76], "600 K": [721, 522, 324, 132], "900 K": [760, 562, 364, 170]}, "third": {"300 K": [685, 487, 290, 104], "600 K": [740, 542, 343, 143], "900 K": [764, 566, 367, 165]}}, "conductivity_over_relaxation_time_1e18_per_ohm_m_s": {"300 K": [0.027, 0.26, 2.6, 20], "600 K": [0.019, 0.19, 1.9, 16], "900 K": [0.015, 0.15, 1.5, 13]}, "conductivity_over_relaxation_time_by_axis_1e18_per_ohm_m_s": {"best conducting": {"300 K": [0.062, 0.62, 5.9, 47], "600 K": [0.044, 0.44, 4.3, 36], "900 K": [0.034, 0.34, 3.4, 29]}, "second": {"300 K": [0.011, 0.11, 1.1, 7.7], "600 K": [0.0076, 0.075, 0.74, 6.1], "900 K": [0.006, 0.06, 0.59, 5.2]}, "third": {"300 K": [0.0069, 0.069, 0.69, 6.4], "600 K": [0.006, 0.06, 0.59, 5.4], "900 K": [0.005, 0.05, 0.5, 4.5]}}, "fermi_level_below_the_valence_band_top_eV": {"300 K": [-0.13, -0.07, -0.01, 0.08], "600 K": [-0.33, -0.21, -0.09, 0.06], "900 K": [-0.54, -0.36, -0.18, 0.02]}, "conductivity_mass_in_electron_masses": {"300 K": [1.1, 1.1, 1.1, 1.4], "600 K": [1.5, 1.5, 1.5, 1.8], "900 K": [1.9, 1.9, 1.9, 2.2]}, "seebeck_mass_in_electron_masses": {"300 K": [3.6, 3.6, 3.6, 3.2], "600 K": [3.0, 2.9, 2.9, 2.5], "900 K": [2.5, 2.5, 2.4, 2.2]}, "highest_power_factor_over_relaxation_time_1e10_W_per_m_K2_s": {"300 K": 23, "600 K": 31, "900 K": 33}, "doping_at_that_power_factor_per_cm3": {"300 K": 4e+20, "600 K": 5e+20, "900 K": 7e+20}, "seebeck_coefficient_at_that_power_factor_microvolt_per_K": {"300 K": 167, "600 K": 188, "900 K": 193}, "gap_of_these_bands_eV": 2.28}, "structure": {"cell": {"a": 11.957, "b": 10.953, "c": 6.369, "beta": 102.04}, "sites": [["In", "4e", 0, 0.2326, 0.25], ["Ga", "8f", 0.192, 0.0935, 0.8027], ["Al", "4e", 0, 0.5976, 0.25], ["S", "8f", 0.1085, 0.4213, 0.1141], ["S", "8f", 0.1273, 0.2663, 0.6228], ["S", "8f", 0.1314, 0.0768, 0.1133]], "relaxed_in": "r²SCAN", "starting_structure": "a calculated one from the Alexandria database"}, "ground_state": {"method": "r²SCAN", "program": "dft", "energy_above_hull_meV_per_atom": 43, "magnetic_order": "none"}, "notes_on_the_results": {"notes": ["The bands are r²SCAN's, corrected by a fit to HSE06's own levels at 36 k-points. Near the edges the fit misses a point that is left out of it by about 4 meV, on average.", "The bands have a gap of 2.28 eV, against a gap of 1.75 eV in r²SCAN with spin–orbit coupling.", "Within 0.3 eV of their top, the valence bands have maxima at Γ (one valley), at the zone-boundary point k = (1, 0, 0) (one valley, 0.02 eV lower) and at the zone-boundary point k = (1, 0, −0.5) (one valley, 0.12 eV lower). Here k is in the reciprocal axes of the conventional cell. Valleys with a barrier of under 15 meV between them count as one."]}, "run_times": {"this_property": ["r²SCAN+SOC single point with band energies, 8 runs (20 atoms, 30 k-points): from 32 s (bands at 6 k-points) to 2.7 min (bands at 91 k-points) on 16 vCPUs (Intel Xeon), summing to 11 min.", "Gaussian-process model of a hybrid's correction to the bands, 3 runs: 1 s each on 4 vCPUs (AMD EPYC), summing to 3 s.", "HSE06+SOC single point with band energies, 3 runs (20 atoms, 12 k-points, light settings): from 93 s (bands at 9 k-points) to 2.5 min (bands at 12 k-points) on 32 vCPUs (Intel Xeon), summing to 6.0 min.", "BoltzTraP2, band interpolation and Boltzmann transport (20 atoms, 11 bands, 373 irreducible k-points): 3 s on 4 vCPUs (AMD EPYC).", "BoltzTraP2, band interpolation and search for valleys (20 atoms, 11 bands, 373 irreducible k-points): 2 s on 4 vCPUs (AMD EPYC).", "Together these used 6.0 vCPU-hours."]}}